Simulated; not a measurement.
{"formula": "B4C", "space_group": "R-3m", "property": "Raman spectrum", "method": {"name": "harmonic modes at Γ, from force constants, Born charges and Raman tensors by perturbation theory in r²SCAN, with Placzek's formula for a powder's areas at 532 nm and 300 K, off resonance", "program": "The DFT code, with our own scripts for the modes, their symmetries and their areas", "known_error": "In our tests on 40 insulators, half of 110 measured Raman lines were met within 1.4%, and nine in ten within 7%; the line of largest area was the one that is measured strongest in 8 of 10 crystals (whose spectra we took from memory), and no efficiency was set against a measured one."}, "notes": ["Strongest means of largest area. Widths aren't calculated, and a narrow line may stand taller.", "Only a few kinds of bond are examined in naming a mode's motion, so it may also stretch others.", "The remaining notes are on the crystal's structure and ground state.", "A real form can lie above another if it is made at high pressure or temperature. DFT can also misrank two forms, as r²SCAN puts rutile above anatase, and hcp Co above bcc.", "The gap in r²SCAN is typically 20 to 30% too narrow, by our tests."], "caution": "Some of these results are doubtful; see the notes after them.", "structure": {"cell": {"a": 5.632, "c": 12.076}, "sites": [["B", "18h", 0.1079, 0.8921, 0.3861], ["B", "18h", 0.166, 0.834, 0.1404], ["C", "3a", 0, 0, 0], ["C", "6c", 0, 0, 0.1098]], "relaxed_in": "r²SCAN", "starting_structure": "a calculated one from the Alexandria database"}, "values": {"lines_allowed_by_symmetry": 12, "strongest_line_cm-1": 1165, "strongest_line_percent_of_area": 35, "strongest_line_efficiency_1e-9_per_cm_per_sr": 2400, "total_efficiency_1e-9_per_cm_per_sr": 6800, "lines": [{"frequency_cm-1": 494, "symmetry": "Eg", "area_percent_of_strongest": 6, "kinetic_energy_and_motion": "C 56%, B 44%; turns C₃ groups"}, {"frequency_cm-1": 533, "symmetry": "Eg", "area_percent_of_strongest": "<1", "kinetic_energy_and_motion": "B 99%"}, {"frequency_cm-1": 695, "symmetry": "A1g", "area_percent_of_strongest": 6, "kinetic_energy_and_motion": "B 100%; stretches B–B"}, {"frequency_cm-1": 752, "symmetry": "Eg", "area_percent_of_strongest": 12, "kinetic_energy_and_motion": "B 97%; stretches B–B"}, {"frequency_cm-1": 760, "symmetry": "A1g", "area_percent_of_strongest": 65, "kinetic_energy_and_motion": "B 98%"}, {"frequency_cm-1": 796, "symmetry": "Eg", "area_percent_of_strongest": 2, "kinetic_energy_and_motion": "B 81%, C 19%"}, {"frequency_cm-1": 818, "symmetry": "Eg", "area_percent_of_strongest": "<1", "kinetic_energy_and_motion": "B 94%; stretches B–B"}, {"frequency_cm-1": 981, "symmetry": "Eg", "area_percent_of_strongest": 11, "kinetic_energy_and_motion": "B 86%; stretches B–B and B–C"}, {"frequency_cm-1": 989, "symmetry": "A1g", "area_percent_of_strongest": 46, "kinetic_energy_and_motion": "B 97%; stretches B–B"}, {"frequency_cm-1": 1081, "symmetry": "Eg", "area_percent_of_strongest": 7, "kinetic_energy_and_motion": "B 99%; stretches B–B"}, {"frequency_cm-1": 1088, "symmetry": "A1g", "area_percent_of_strongest": 35, "kinetic_energy_and_motion": "B 99%; stretches B–B"}, {"frequency_cm-1": 1165, "symmetry": "A1g", "area_percent_of_strongest": 100, "kinetic_energy_and_motion": "C 93%; stretches C–C symmetrically"}], "optical_modes_by_where_symmetry_allows_them": {"Raman": "5A1g + 7Eg", "infrared": "5A2u + 7Eu", "neither Raman nor infrared": "2A1u + 2A2g"}, "mean_electronic_permittivity": 7.84}, "ground_state": {"method": "r²SCAN", "program": "dft", "energy_above_hull_meV_per_atom": 78, "magnetic_order": "none"}, "notes_on_the_results": {"notes": ["The line at 760 cm⁻¹ is 65% as strong as the strongest, so the calculation's error could make them change places.", "In the vibration at 1165 cm⁻¹, with the largest move of an atom taken as 0.1 Å, the first-order changes of length include +0.10 Å for C–C (1.33 Å long), −0.03 Å for B–C (1.66 Å long) and −0.01 to +0.02 Å for B–B (1.71 to 1.82 Å long, and changing most at 1.75).", "For the three strongest lines, the sites with at least 15% of the kinetic energy are: C2 (93%) in the A1g line at 1165 cm⁻¹; B2 (91%) in the A1g line at 760 cm⁻¹; B2 (87%) in the A1g line at 989 cm⁻¹. An element's sites are numbered in the structure's order.", "With a least direct gap of only 1.83 eV in r²SCAN, the Raman strengths are rough, and in our test a gap of 1.2 eV gave ZnO the wrong strongest line. They grow fast as a gap narrows, so any error in the gap shows in them, and a laser of 2.33 eV that is near the real gap, or above it, gives other strengths, by resonance.", "A separate calculation of its harmonic spectrum, by frozen waves, found no imaginary mode at its own wavevectors.", "The remaining notes are on the crystal's structure and ground state.", "The crystal lies 78 meV per atom above another structure of this formula, one from the Materials Project in space group Cm."]}, "run_times": {"this_property": ["r²SCAN DFPT Γ-point phonons, permittivity and Born charges with their ground state (15 atoms, 175 k-points, further k-points of its own for the field's response): 18 s on 16 vCPUs (AMD EPYC).", "r²SCAN DFPT Raman tensors and χ⁽²⁾ with their ground state (15 atoms, 5×5×5 k-mesh, further k-points of its own for the field's response): 36 s on 16 vCPUs (AMD EPYC).", "Together these used 14 vCPU-minutes."]}}